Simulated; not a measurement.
{"formula": "Ti2RhPt5", "space_group": "Pbam", "property": "relaxed structure and formation energy", "method": {"name": "r²SCAN", "program": "our DFT code", "known_error": "On alloys and other crystals with few anions or none in our tests, it missed measured formation enthalpies by 0.05 eV per atom and volumes by 1.5% on average. Its competing phases and elements may have used any of our builds. Put on one zero, their energies agreed within 0.13 meV per atom in nine of ten, but about one magnetic run in fifty ended in another state."}, "notes": ["A learned potential took the relaxation's first steps, and DFT finished it. No distortion of lower symmetry was looked for, except any that an order of spins or orbitals brings, so the crystal may be unstable against one.", "The values with spin–orbit coupling rest on a further run, with no atom moved. All the others leave it out. In our tests on six compounds, our DFT code and VASP differed by 0.01 eV per atom on average in the coupling's effect on the formation energy.", "The hull is built from a list of measured and predicted phases of these elements, in the same method. Most of those were relaxed by a learned potential and then loosely by DFT, which in a few left the potential's cell as it was.", "In our tests the cohesive energies of 22 transition metals missed by 0.4 eV per atom on average, and a compound carries its elements' errors in proportion.", "The states at the Fermi level are averaged over about 0.1 eV.", "A label such as Pt1 counts that element's sites, in the structure's order.", "The formation energy is relative to ω-Ti (lower in r²SCAN than its usual form), fcc Rh and fcc Pt.", "Our list of phases has no other structure of this formula, so none was compared."], "structure": {"cell": {"a": 5.527, "b": 11.058, "c": 3.886}, "sites": [["Ti", "4g", 0.2412, 0.1217, 0], ["Rh", "2b", 0, 0, 0.5], ["Pt", "2d", 0, 0.5, 0.5], ["Pt", "4g", 0.2492, 0.8764, 0], ["Pt", "4h", 0.0032, 0.7505, 0.5]], "relaxed_in": "r²SCAN", "before_relaxation": {"source": "a calculated one from the Alexandria database", "space_group": "Pbam", "cell": {"a": 5.566, "b": 11.139, "c": 3.913}, "sites": [["Ti", "4g", 0.2414, 0.1218, 0], ["Rh", "2b", 0, 0, 0.5], ["Pt", "2d", 0, 0.5, 0.5], ["Pt", "4g", 0.2497, 0.8762, 0], ["Pt", "4h", 0.0034, 0.7505, 0.5]]}}, "values": {"formation_energy_eV_per_atom": -0.917, "energy_above_hull_meV_per_atom": 0, "cohesive_energy_eV_per_atom": 6.32, "band_gap_eV": 0.0, "states_at_fermi_level_per_eV_per_atom": 0.45, "unenhanced_sommerfeld_coefficient_mJ_per_K2_per_mol_of_atoms": 1.07, "density_g_per_cm3": 16.42, "volume_Å3_per_atom": 14.84, "magnetic_order": "none", "formation_energy_with_spin_orbit_eV_per_atom": -0.903, "band_gap_with_spin_orbit_eV": 0.0, "states_at_fermi_level_with_spin_orbit_per_eV_per_atom": 0.47, "dimensions_of_bonding": 3, "is_polar": false, "nearest_neighbours_Å": {"Ti–Pt": 2.71, "Ti–Rh": 2.71, "Pt–Pt": 2.75}, "neighbours": {"Ti": "10 Pt at 2.71 to 2.82 Å and 2 Rh at 2.71 Å [cuboctahedron]", "Rh": "4 Ti at 2.71 Å and 8 Pt (4 at 2.75 and 4 at 2.76 Å) [cuboctahedron]", "Pt1": "6 Pt (4 at 2.75 and 2 at 2.77 Å), 4 Ti at 2.76 Å and 2 Rh at 2.76 Å [cuboctahedron]", "Pt2": "4 Ti (2 at 2.71 and 2 at 2.82 Å), 2 Rh at 2.75 Å and 6 Pt (4 at 2.75 and 2 at 2.78 Å) [cuboctahedron]", "Pt3": "7 Pt at 2.75 to 2.78 Å, 4 Ti (2 at 2.76 and 2 at 2.79 Å) and 1 Rh at 2.76 Å [cuboctahedron]"}, "shortest_distances_of_other_pairs_Å": {"Ti–Ti": 3.79, "Rh–Rh": 3.89}, "lowest_mixture_of_other_formulas": [{"formula": "TiRhPt2", "space_group": "P4/mmm", "share_of_atoms": 0.5, "formation_energy_eV_per_atom": -0.897, "structure_is_from": "Alexandria"}, {"formula": "TiPt3", "space_group": "P-3m1", "share_of_atoms": 0.5, "formation_energy_eV_per_atom": -0.921, "structure_is_from": "the Materials Project"}], "energy_above_that_mixture_meV_per_atom": -8}, "notes_on_the_results": {"notes": ["The relaxed crystal is itself among the listed phases, one from Alexandria.", "No lower state came from starting with parallel or opposed spins."]}, "run_times": {"relaxation_and_ground_state": ["The learned potential PET-MAD, first guess at the structure, which DFT may not use (16 atoms): 18 s on 4 vCPUs (AMD EPYC).", "Our DFT code, r²SCAN single point, 5 runs (16 atoms): from 20 s (160 k-points, light settings) to 31 s (32 k-points, spin-polarised) on 4 vCPUs (Intel Xeon), summing to 2.0 min.", "Our DFT code, r²SCAN single point, 9 runs: from 9 s (16 atoms, 140 k-points, spin-polarised, light settings) to 54 s (32 atoms, 80 k-points, spin-polarised, light settings) on 16 vCPUs, summing to 4.1 min.", "Our DFT code, r²SCAN relaxation (16 atoms, 180 k-points, 4 steps): 17 s on 16 vCPUs (Intel Xeon).", "Our DFT code, r²SCAN single point with band energies (16 atoms, 180 k-points, bands at 183 k-points): 13 s on 16 vCPUs (AMD EPYC).", "Our DFT code, r²SCAN single point with density of states (16 atoms, 108 k-points, 864-point k-mesh for the density of states): 19 s on 16 vCPUs (Intel Xeon).", "Our DFT code, r²SCAN+SOC single point with density of states (16 atoms, 108 k-points, 864-point k-mesh for the density of states): 69 s on 16 vCPUs (Intel Xeon).", "Together these used 1.8 vCPU-hours."]}}